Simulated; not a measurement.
{"formula": "SrAgSb2", "space_group": "Pnma", "property": "optical response and colour of a metal", "method": {"name": "r²SCAN+rVV10", "program": "dft", "known_error": "In our tests on 21 metals, its reflectance near 633 nm missed the measured one by 4 percentage points in the median, but by 19 to 28 in copper, TiN and AuAl₂, and in an earlier test by 38 in VN."}, "notes": ["The spectrum is that of independent particles, without local fields or spin–orbit coupling. The free electrons' damping isn't calculated, but taken as 0.1 eV. The transitions between bands are smeared by 0.1 eV, and their lifetimes, which would smooth peaks and dips, are left out.", "A reflectance is a flat surface's at normal incidence, and the colour is that of its mirror reflection in daylight. They and ε are means over polarisations. The film is free-standing and has that mean ε, and the sunlight is AM1.5G. The sphere is far smaller than the wavelength, and a value for a range is a mean over photon energy. The dip is the lowest clear local minimum from 390 to 750 nm, and its place is only rough.", "r²SCAN+rVV10 puts the filled d bands of Ag too high, so any transitions from them begin too low, in a true metal by some tenths of an eV.", "The lowest plasmon is taken as the first energy at which ε₁ rises through zero with an ε₂ under 2, or under 5 if that zero is sharp. The strongest peak of energy loss can lie far higher. Over 8 eV ε₁ often grazes zero, so the plasmon can be many eV wide, and another zero could have counted. Its energy hasn't been tested against measurement."], "values": {"unscreened_plasma_energy_of_free_electrons_eV": 2.96, "least_unscreened_plasma_energy_over_polarisations_eV": 2.36, "polarisation_of_plasmon_and_onset": "along b", "lowest_plasmon_eV": 12.66, "interband_onset_eV": null, "reflectance_percent": {"450 nm": 30, "550 nm": 44, "633 nm": 39, "650 nm": 39}, "permittivity_at_633_nm": {"ε1": 3.0, "ε2": 11}, "dip_in_reflectance": {"wavelength_nm": 450, "reflectance_percent": 30}, "interband_ε2": {"0.5 eV": 53, "0.75 eV": 29, "1 eV": 18, "1.25 eV": 14, "1.5 eV": 11, "2 eV": 11, "3 eV": 8.1, "5 eV": 7.9}, "colour_CIELAB": {"L*": 70, "a*": -5, "b*": 12, "C*": 13}, "sunlight_absorbed_by_an_opaque_piece_percent": 52, "daylight_through_a_10_nm_film_percent": 40, "width_of_hyperbolic_range_eV": 0.0, "absorption_of_a_small_sphere_in_water_um2_per_um3": {"400 to 700 nm": 17, "700 to 1350 nm": 11}, "mean_interband_ε2_from_800_to_2500_nm": 23}, "structure": {"cell": {"a": 21.918, "b": 4.46, "c": 4.565}, "sites": [["Sr", "4c", 0.1234, 0.25, 0.2165], ["Ag", "4c", 0.2511, 0.25, 0.7173], ["Sb", "4c", 0.0023, 0.25, 0.7065], ["Sb", "4c", 0.3271, 0.25, 0.2172]], "relaxed_in": "r²SCAN+rVV10", "starting_structure": "a calculated one from the Alexandria database"}, "ground_state": {"method": "r²SCAN+rVV10", "program": "dft", "energy_above_hull_meV_per_atom": 62, "magnetic_order": "none"}, "notes_on_the_results": {"notes": ["The free electrons' plasma energy is 2.96 eV (2.4 along a, 3.4 along b and 3.0 along c). The plasmon is given for light polarised along b, where the crystal conducts best. That polarisation's ε₁ first rises through zero at 2.61 eV, but with an ε₂ of 6.3 that is too damped to count as a plasmon. The lowest zero that is sharp, or has little loss, is the plasmon at 12.66 eV.", "Up to 8 eV, the mean ε₂ of the transitions between bands has a local peak of 15 at 3.6 eV. For light polarised along b, the ε₂ of the transitions between bands is already over 1 at 0.3 eV, the lowest energy that is looked at, so no onset is given. A clear window, in which it stays under 1 just above the plasmon, is looked for only where the plasmon lies under 5 eV.", "At 633 nm, by axis, ε is 3.9 + 3.8i along a, −2.7 + 13i along b and 7.6 + 17i along c. Depending on the polarisation, it reflects 20% along a, 51% along b and 46% along c, a contrast of 32 points by the unrounded values.", "Between 0.5 and 5 eV, a small sphere of it in water absorbs with its most prominent peak at 2.55 eV, where its cross-section for each volume is 24 μm² per μm³ and ε is −0.80 + 6.6i for the polarisation that absorbs most. By 5 eV that cross-section has risen further, to 67. The sphere's plasmon needs ε₁ near −3.5 and a small ε₂.", "From 0.98 eV to 2.60 eV, ε₁ is negative for one polarisation and positive for another, and that is the widest of several such stretches. But to count as hyperbolic it has to be larger in size than ε₂ in both, and no such range is 0.05 eV wide. Within that stretch it comes nearest at 1.44 eV, where ε is −2.4 + 4.5i along a, −7.2 + 19i along b and 6.7 + 13i along c."]}, "run_times": {"this_property": ["r²SCAN+rVV10 single point with independent-particle optics (16 atoms, 160 k-points, 80-point k-mesh for the optics, 262 bands, k·p interpolation between the k-points): 3.2 min on 16 vCPUs (Intel Xeon)."]}}